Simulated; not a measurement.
{"formula": "TlSbS2", "space_group": "P-1", "property": "an insulator's quasiparticle gap, as photoemission measures it", "method": {"name": "a repeat of G₀W₀, starting from the crystal as relaxed in r²SCAN+rVV10", "program": "VASP 6.6.1", "settings": {"start": "r²SCAN"}, "as_run": ["G₀W₀ was repeated only on a coarser k-mesh and with the smaller bases, with no estimate of the repeat's own error. The corrections for finer meshes and for the largest basis are our DFT code's in both results, and are unchecked."], "by_quantity": ["band gap, least direct gap: G₀W₀ from r²SCAN"], "the_first_calculation_in_general": "One step of many-body perturbation theory corrects a starting functional's band edges for screened exchange and correlation. Excitons, phonons and spin–orbit coupling, which usually lower absorption edges, are left out. Started from r²SCAN it averaged 0.1 eV above 24 simple solids' measured gaps, and started from HSE06 0.3, scattering by 0.2. From r²SCAN, shallow filled d levels left gaps too narrow, by 1.4 eV in CuCl and 0.5 in ZnO, probably partly because our basis is incomplete. Our DFT code calculates the quasiparticle levels. Our own scripts extrapolate them in plane waves and k-points, interpolate the corrections onto the crystal's denser bands, and for heavy atoms may estimate spin–orbit coupling from its effect in r²SCAN."}, "caution": "Some of these results are doubtful; see the notes after them.", "values": {"band_gap_by_G₀W₀_from_r²SCAN_in_eV": 2.18, "least_direct_gap_by_G₀W₀_from_r²SCAN_in_eV": 2.2, "excess_of_the_least_direct_gap_over_the_band_gap_by_G₀W₀_from_r²SCAN_in_eV": 0.02}, "structure": {"cell": {"a": 6.148, "b": 6.319, "c": 11.78, "alpha": 101.37, "beta": 97.6, "gamma": 104.03}, "sites": [["Tl", "2i", 0.0606, 0.3087, 0.1613], ["Tl", "2i", 0.3987, 0.7169, 0.5841], ["Sb", "2i", 0.095, 0.2168, 0.6556], ["Sb", "2i", 0.468, 0.7854, 0.0939], ["S", "2i", 0.0877, 0.1824, 0.4058], ["S", "2i", 0.1271, 0.2134, 0.8803], ["S", "2i", 0.4863, 0.8125, 0.8613], ["S", "2i", 0.499, 0.7795, 0.3251]], "relaxed_in": "r²SCAN+rVV10", "starting_structure": "a measured one from the Crystallography Open Database"}, "notes_on_the_results": {"notes": ["VASP repeated G₀W₀ from r²SCAN on the ground state's structure, with its own PAW files, on 2 k-points. A band edge lies off that mesh, so the two codes are taken to differ there as they do on it. VASP also repeated the runs that extrapolate the basis, up to a cutoff of 165 eV in the screening, on a coarse mesh. The corrections for finer meshes and higher cutoffs are our DFT code's.", "Band gap by G₀W₀: 2.18 eV with VASP's runs in place of those of our DFT code, against 2.15 from our DFT code alone. The least direct gap is 2.20 eV, against 2.17.", "G₀W₀ was repeated only on a coarser k-mesh and with the smaller bases, with no estimate of the repeat's own error. The corrections for finer meshes and for the largest basis are our DFT code's in both results, and are unchecked."]}, "run_times": {"this_calculation": ["VASP, G₀W₀@r²SCAN quasiparticle energies with their ground state, 2 runs (16 atoms, 2 k-points): 8.7 min (1,088 bands, 100 eV screening cutoff) and 9.5 min (1,152 bands, 105 eV screening cutoff) on 16 vCPUs (AMD EPYC).", "VASP, G₀W₀@r²SCAN quasiparticle energies with their ground state (16 atoms, 2 k-points, 2,160 bands, 165 eV screening cutoff): 20 min on 60 vCPUs (AMD EPYC).", "Together these used 25 vCPU-hours."]}}